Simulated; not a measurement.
{"formula": "DyFe2Ge2", "space_group": "I4/mmm", "property": "orbital make-up of the electronic states", "method": {"name": "r²SCAN, with Löwdin's projections of the states", "program": "our DFT code", "known_error": "In our tests on 61 crystals, our DFT code and VASP agreed within 0.05 eV on a centre and 1 point on a share nine times in ten, but another choice of orbitals often changes a share by 10 to 60% of itself, and typically moves a centre by 0.1 eV, or by 0.3 for an early metal's d and 0.7 for a metal's p."}, "notes": ["Our DFT code projects the states on free atoms' orbitals, made orthogonal by Löwdin's method, and our own script averages over energy, so counts and shares are approximate.", "A shell's centre is the mean energy of the middle 80% of its filled states, over all its element's atoms, and its marks are the means around their 10% and 90% points. Its count includes its share of the bonds, so a formally empty shell has one too.", "Energies are from the Fermi level, and states are counted down to −12 eV, or −17 for Dy 5d, Ge 4s and Ge 4p. A shell may have gaps between its marks, so its centre is a mean and needn't be a level. Weight in a distant band can pull a mark far out, and the centre too.", "Densities of states are of both spins, and are converged to about 5%, except beside narrow peaks and in dips. Those at the Fermi level are averaged over about 0.1 eV, so beside a steep edge they take in its tail.", "The rest of the states lies in shells that aren't named, such as most elements' outer s, or in no orbital, as between the atoms. Most metals' empty p shells aren't projected on, so their neighbours' counts and shares take in part of that weight.", "The d shell of Dy is wide enough to take in part of the neighbours' states, so its weight in the filled states and at the Fermi level can be too high.", "The remaining notes are on the crystal's structure and ground state.", "Dy is calculated as trivalent, with its 4f electrons held in the core, so their moment and levels are left out. Its PAW file is pslibrary's, regenerated with an added f projector that was set by agreement with VASP.", "r²SCAN can give a metal moments that are too large, or that the real one lacks, and can choose the wrong order."], "structure": {"cell": {"a": 3.91, "c": 10.864}, "sites": [["Dy", "2a", 0, 0, 0], ["Fe", "4d", 0, 0.5, 0.25], ["Ge", "4e", 0, 0, 0.386]], "relaxed_in": "r²SCAN", "starting_structure": "a measured one from the Crystallography Open Database"}, "values": {"filled_shells": {"Dy 5d": {"electrons_per_atom": 2.3, "centre_eV": -2.82, "lower_mark_eV": -8.6, "upper_mark_eV": -0.5}, "Fe 3d": {"electrons_per_atom": 6.7, "centre_eV": -2.76, "lower_mark_eV": -4.4, "upper_mark_eV": -0.7}, "Ge 4s": {"electrons_per_atom": 1.3, "centre_eV": -9.43, "lower_mark_eV": -11.0, "upper_mark_eV": -5.1}, "Ge 4p": {"electrons_per_atom": 3.2, "centre_eV": -3.43, "lower_mark_eV": -6.3, "upper_mark_eV": -1.1}}, "states_at_the_fermi_level_per_eV_per_atom": 0.32, "mean_states_per_eV_per_atom_in_ranges_from_the_fermi_level": {"−1.5 to 0 eV": 0.7, "−0.3 to 0 eV": 0.46, "0 to 0.3 eV": 0.27, "0 to 1.5 eV": 0.66}, "shares_at_the_fermi_level_percent": {"Fe 3d": 51, "Dy 5d": 22, "Ge 4p": 19, "Ge 4s": 2, "the rest": 6}, "states_at_the_fermi_level_per_eV_per_atom_of_its_element": {"Dy 5d": 0.35, "Fe 3d": 0.4, "Ge 4s": 0.015, "Ge 4p": 0.15}}, "ground_state": {"method": "r²SCAN", "program": "our DFT code", "energy_above_hull_meV_per_atom": 0, "magnetic_order_without_4f_moments": "ferromagnetic"}, "notes_on_the_results": {"notes": ["Within 1.5 eV of the Fermi level the density of states, per eV and atom and averaged over about 0.1 eV, is highest (1.30) at +1.15 eV. Within 1.5 eV of the Fermi level it is lowest (0.25) at +0.20 eV."]}, "run_times": {"this_property": ["Our DFT code, r²SCAN single point with density of states (5 atoms, 10×10×10 k-mesh, 18×18×18 k-mesh for the density of states, spin-polarised): 24 s on 16 vCPUs (AMD EPYC)."]}}